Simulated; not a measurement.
{"material": "amorphous Si₀.₇Ge₀.₃O₂ on Si", "family": "amorphous insulators on silicon, germanium and other cubic channels", "design": {"channel": "Si", "host": "Si", "guest": "Ge", "share": 0.3, "nitrogen": 0}, "what": "band alignment of amorphous Si₀.₇Ge₀.₃O₂ and Si(001), as the mean of 10 stacks", "method": "A stack is periodic, with two abrupt interfaces on Si(001), and has no native oxide, interlayer, hydrogen or fixed charge. The insulator has just enough extra anions to take the electrons of the faces' cut bonds. The insulator was melted and quenched between the faces by the learned potential PET-MAD, with every mass set to 25 u, under restraints that keep the channel whole, its back bonds free of anions, the anions apart and the film unpolarised. Then r²SCAN relaxed it for up to about eight steps at one k-point, with the channel's inner planes held, and lined up the two sides by the potentials at their atoms. The insulator's edges are medians over 6 cells of the glass alone, which PET-MAD quenched and r²SCAN relaxed. They are from PBE0 with 1/ε∞ of exact exchange, in one snapshot of PET-MAD's zero-point and 300 K vibrations. The channel's edges are HSE06's at r²SCAN's lattice, with the valence edge raised as spin–orbit coupling raises r²SCAN's. The code is our DFT code, but for the channel's lattice and spin–orbit shift and the glass's ε∞, which are VASP's. The optical permittivity is from r²SCAN in VASP.", "check_against_measurements": {"summary": "This method failed its check, against internal photoemission from one group on 12 channels and photoemission from seven groups on silicon. Between channels, a change in the insulator's conduction edge over the channel's valence edge was 0.68 eV off (root mean square), where 0.5 was allowed and predicting no change gives 0.70. A change of insulator was 0.69 eV off for electrons, against 0.64, and 0.87 for holes, against 0.92. Without silica, both were about twice as far off as predicting no change. Against internal photoemission, the conduction edges of insulators other than silica lay 0.5 eV too low on silicon, on average, and 0.5 eV too high on germanium. Barriers for holes were 0.7 eV too high on average, and Al₂O₃'s and HfO₂'s on silicon 0.9 to 2.3 eV too high. Nine of the alloy channels weren't compared, SiGe among them. The channel's gap, which the barrier for electrons subtracts, is unchecked, as are the density, the permittivity and the bonds.", "properties": {}}, "caveats": ["The potential feels no long-range field, and it sets where the ions near the interface end up, and so the interface's dipole. Melting eight pairs again in r²SCAN moved their mean barriers by up to 0.7 eV, and the standard errors leave that out.", "A stack has a gap if r²SCAN gives it over 0.3 eV at its one k-point. The others are averaged in, and the mean is unsound if they are the majority.", "By our own rule, a cell is partly crystallised if its cations' strongest Bragg peak is over half a perfect crystal's. Glassy ones have 0.15 to 0.4 of it, and some lie between.", "The hybrid's gaps of these glasses can miss those of real films by about 2 eV either way. Silica's is 9.9 eV against a measured 8.9 (Afanas'ev and Stesmans, 2000)."], "against_photoemission": "This very pair wasn't compared. In the check's SiO₂ on Si, the insulator's conduction edge over the channel's valence edge is 0.11 eV below the median of 3 series of measurements (whose values span 0.2 eV), and the barrier for holes is 1.13 eV above the median of 5 series of measurements (whose values span 0.5 eV). This design may miss by another amount.", "percent_of_stacks_with_a_gap": 60.0, "channel_gap_ev": 1.117, "values": {"electron_barrier_ev": 2.339, "hole_barrier_ev": 4.699, "insulator_gap_ev": 8.155, "density_g_cm3": 2.598, "optical_permittivity": 2.217}, "standard_errors_of_sampling": {"electron_barrier_ev": 0.328, "hole_barrier_ev": 0.286, "insulator_gap_ev": 0.349, "density_g_cm3": 0.045, "optical_permittivity": 0.026}, "standard_deviation_between_stacks_ev": 0.725, "with_the_glass_edges_from": {"r2scan": {"electron_barrier_ev": 1.378, "hole_barrier_ev": 2.149}, "hse06": {"electron_barrier_ev": 1.638, "hole_barrier_ev": 3.008}, "dielectric_dependent_pbe0_at_rest": {"electron_barrier_ev": 2.797, "hole_barrier_ev": 4.735}}, "partly_crystallised_but_counted_with_the_rest": {"stacks": "0 of 10", "cells_of_the_glass": "0 of 6"}, "definitions": "The barrier for holes is the channel's valence edge less the insulator's, and that for electrons is the insulator's conduction edge less the channel's. By our own rule, the glass's valence edge passes over one filled level for every 20 anions, which in oxides usually puts it 0.2 to 0.7 eV under the highest, and with nitrogen can put it further. Its conduction edge passes over up to as many empty levels that are spread over fewer than ten atoms.", "run_times": ["r²SCAN and HSE06 on the channel's crystal in our DFT code (8 atoms): 26 s on 16 vCPUs (Intel Xeon).", "melt, quench and vibrations of the glass with PET-MAD, 6 runs (120 atoms): 1,180 to 2,224 s each on 4 vCPUs (AMD EPYC, Intel Xeon).", "r²SCAN relaxation of the glass in our DFT code, 6 runs (120 atoms): 95 to 246 s each on 16 vCPUs (AMD EPYC, Intel Xeon).", "levels of the glass in our DFT code, once with HSE06 and twice with dielectric-dependent PBE0, 6 runs (120 atoms): 286 to 622 s each on 16 vCPUs (AMD EPYC).", "melt and quench of the insulator on the channel with PET-MAD, 10 runs (233 atoms): 927 to 1,444 s each on 16 vCPUs (AMD EPYC).", "r²SCAN relaxation of the stack in our DFT code, 10 runs (233 atoms): 106 to 284 s each on 16 vCPUs (AMD EPYC, Intel Xeon)."]}